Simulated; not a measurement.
{"formula": "C14H34CuN4O18S2", "space_group": "P-1", "property": "electric field gradients and quadrupole couplings", "method": {"name": "r²SCAN+rVV10", "program": "dft", "known_error": "In our tests on 74 crystals, none a known magnet or with a U, 83 quadrupole couplings lay typically 10% from the measured ones, but small ones can be far off, and in four salts with nearly degenerate d orbitals Fe's Mössbauer splittings were mostly 1.6 to 3 times too large."}, "notes": ["The gradients are for atoms at rest. Vzz is the tensor's principal value of largest size. A coupling is the size of eQVzz/h, for the isotope's tabulated quadrupole moment Q (Stone, IAEA, INDC(NDS)-0833, 2021). A site's number counts its element's sites in the structure's order.", "The gradients are those of the magnetic state, whose order, uneven filling of the orbitals or slight distortion can give a site a gradient or an asymmetry that the structure's symmetry forbids. Where it makes a site's atoms differ, the largest is given. An NQR line leaves out the hyperfine field of that order, which would split it.", "Our tests had no ²H, and no ¹⁴N in a molecule. Where water or a CH₃, NH₃ or NH₄ group turns, a measured coupling is an average, and can be far smaller.", "The remaining notes are on the crystal's structure and ground state.", "r²SCAN binds monovalent Cu in oxides too weakly against divalent Cu and the metal, by about 0.1 eV for each Cu atom in our test against measurement. So it makes Cu₂O unstable against CuO and Cu, though the real one is stable.", "Without a U, the gap in r²SCAN+rVV10 of a compound with moments on an open d shell can be several times too narrow.", "r²SCAN+rVV10 can choose the wrong magnetic order, or give one to a crystal that really has none."], "caution": "Some of these results are doubtful; see the notes after them.", "structure": {"cell": {"a": 6.647, "b": 8.076, "c": 12.057, "alpha": 84.6, "beta": 80.49, "gamma": 86.82}, "sites": [["N", "2i", 0.2599, 0.8743, 0.6757], ["N", "2i", 0.3211, 0.8048, 0.5028], ["H", "2i", -0.0129, 0.5551, 0.8341], ["H", "2i", 0.0316, 0.6952, 0.9773], ["H", "2i", 0.0692, 0.7098, 0.1034], ["H", "2i", 0.0954, 0.42, 0.5594], ["H", "2i", 0.1365, 0.2124, 0.7196], ["H", "2i", 0.1586, 0.3428, 0.3636], ["H", "2i", 0.2142, 0.5364, 0.8534], ["H", "2i", 0.2225, 0.9499, 0.1537], ["H", "2i", 0.2149, 0.1392, 0.1101], ["H", "2i", 0.252, 0.8697, 0.7619], ["H", "2i", 0.2641, 0.0514, 0.3203], ["H", "2i", 0.3636, 0.6255, 0.64], ["H", "2i", 0.3583, 0.729, 0.4364], ["H", "2i", 0.3988, 0.0481, 0.8601], ["H", "2i", 0.4131, 0.8669, 0.9162], ["H", "2i", 0.4024, 0.329, 0.9846], ["H", "2i", 0.4313, 0.3778, 0.1017], ["Cu", "1a", 0, 0, 0], ["C", "2i", 0.1423, 0.2927, 0.5431], ["C", "2i", 0.1647, 0.178, 0.6336], ["C", "2i", 0.1773, 0.2481, 0.4315], ["C", "2i", 0.2252, 0.0168, 0.6079], ["C", "2i", 0.2376, 0.087, 0.406], ["C", "2i", 0.2624, 0.972, 0.4965], ["C", "2i", 0.3183, 0.7506, 0.6106], ["O", "2i", -0.0092, 0.7597, 0.0451], ["O", "2i", 0.0949, 0.6134, 0.8579], ["O", "2i", 0.1286, 0.0416, 0.1312], ["O", "2i", 0.1729, 0.596, 0.2092], ["O", "2i", 0.3168, 0.9513, 0.8882], ["O", "2i", 0.4023, 0.8202, 0.1998], ["O", "2i", 0.3953, 0.2838, 0.0635], ["O", "2i", 0.4122, 0.5879, 0.3424], ["O", "2i", 0.4656, 0.4519, 0.8537], ["S", "2i", 0.3793, 0.6381, 0.2262]], "relaxed_in": "r²SCAN+rVV10", "starting_structure": "a measured one from the Crystallography Open Database"}, "values": {"sites": {"N1": {"Vzz_1e21_V_per_m2": -4.02, "asymmetry": 0.8, "isotope": "14N", "quadrupole_coupling_size_MHz": 1.99, "highest_NQR_line_MHz": 1.89}, "N2": {"Vzz_1e21_V_per_m2": -3.83, "asymmetry": 0.96, "isotope": "14N", "quadrupole_coupling_size_MHz": 1.89, "highest_NQR_line_MHz": 1.88}, "H1": {"Vzz_1e21_V_per_m2": 3.72, "asymmetry": 0.11, "isotope": "2H", "quadrupole_coupling_size_MHz": 0.257, "highest_NQR_line_MHz": 0.2}, "H2": {"Vzz_1e21_V_per_m2": 2.59, "asymmetry": 0.16, "isotope": "2H", "quadrupole_coupling_size_MHz": 0.179, "highest_NQR_line_MHz": 0.141}, "H3": {"Vzz_1e21_V_per_m2": 3.15, "asymmetry": 0.11, "isotope": "2H", "quadrupole_coupling_size_MHz": 0.218, "highest_NQR_line_MHz": 0.17}, "H4": {"Vzz_1e21_V_per_m2": 2.91, "asymmetry": 0.06, "isotope": "2H", "quadrupole_coupling_size_MHz": 0.201, "highest_NQR_line_MHz": 0.154}, "H5": {"Vzz_1e21_V_per_m2": 2.91, "asymmetry": 0.06, "isotope": "2H", "quadrupole_coupling_size_MHz": 0.201, "highest_NQR_line_MHz": 0.154}, "H6": {"Vzz_1e21_V_per_m2": 2.83, "asymmetry": 0.07, "isotope": "2H", "quadrupole_coupling_size_MHz": 0.196, "highest_NQR_line_MHz": 0.15}, "H7": {"Vzz_1e21_V_per_m2": 3.54, "asymmetry": 0.12, "isotope": "2H", "quadrupole_coupling_size_MHz": 0.245, "highest_NQR_line_MHz": 0.191}, "H8": {"Vzz_1e21_V_per_m2": 3.02, "asymmetry": 0.14, "isotope": "2H", "quadrupole_coupling_size_MHz": 0.209, "highest_NQR_line_MHz": 0.164}, "H9": {"Vzz_1e21_V_per_m2": 3.04, "asymmetry": 0.13, "isotope": "2H", "quadrupole_coupling_size_MHz": 0.21, "highest_NQR_line_MHz": 0.165}, "H10": {"Vzz_1e21_V_per_m2": 2.77, "asymmetry": 0.17, "isotope": "2H", "quadrupole_coupling_size_MHz": 0.192, "highest_NQR_line_MHz": 0.152}, "H11": {"Vzz_1e21_V_per_m2": 2.9, "asymmetry": 0.06, "isotope": "2H", "quadrupole_coupling_size_MHz": 0.2, "highest_NQR_line_MHz": 0.153}, "H12": {"Vzz_1e21_V_per_m2": 2.66, "asymmetry": 0.09, "isotope": "2H", "quadrupole_coupling_size_MHz": 0.184, "highest_NQR_line_MHz": 0.142}, "H13": {"Vzz_1e21_V_per_m2": 2.34, "asymmetry": 0.2, "isotope": "2H", "quadrupole_coupling_size_MHz": 0.162, "highest_NQR_line_MHz": 0.129}, "H14": {"Vzz_1e21_V_per_m2": 3.49, "asymmetry": 0.12, "isotope": "2H", "quadrupole_coupling_size_MHz": 0.241, "highest_NQR_line_MHz": 0.188}, "H15": {"Vzz_1e21_V_per_m2": 3.26, "asymmetry": 0.12, "isotope": "2H", "quadrupole_coupling_size_MHz": 0.225, "highest_NQR_line_MHz": 0.176}, "H16": {"Vzz_1e21_V_per_m2": 3.43, "asymmetry": 0.11, "isotope": "2H", "quadrupole_coupling_size_MHz": 0.237, "highest_NQR_line_MHz": 0.185}, "H17": {"Vzz_1e21_V_per_m2": 3.29, "asymmetry": 0.12, "isotope": "2H", "quadrupole_coupling_size_MHz": 0.227, "highest_NQR_line_MHz": 0.177}, "Cu": {"Vzz_1e21_V_per_m2": -21.5, "asymmetry": 0.04, "Vzz_axis": "at 88° to its shortest bond (to O)", "isotope": "63Cu", "quadrupole_coupling_size_MHz": 114, "highest_NQR_line_MHz": 57.1}, "C1": {"Vzz_1e21_V_per_m2": 2.73, "asymmetry": 0.05}, "C2": {"Vzz_1e21_V_per_m2": 2.46, "asymmetry": 0.36}, "C3": {"Vzz_1e21_V_per_m2": 2.83, "asymmetry": 0.07}, "C4": {"Vzz_1e21_V_per_m2": -2.61, "asymmetry": 0.2}, "C5": {"Vzz_1e21_V_per_m2": 2.41, "asymmetry": 0.4}, "C6": {"Vzz_1e21_V_per_m2": -2.62, "asymmetry": 0.24}, "C7": {"Vzz_1e21_V_per_m2": -2.65, "asymmetry": 0.57}, "O1": {"Vzz_1e21_V_per_m2": -12.1, "asymmetry": 0.62, "isotope": "17O", "quadrupole_coupling_size_MHz": 7.52, "highest_NQR_line_MHz": 2.12}, "O2": {"Vzz_1e21_V_per_m2": -13.4, "asymmetry": 0.82, "isotope": "17O", "quadrupole_coupling_size_MHz": 8.3, "highest_NQR_line_MHz": 2.26}, "O3": {"Vzz_1e21_V_per_m2": -11.7, "asymmetry": 0.7, "isotope": "17O", "quadrupole_coupling_size_MHz": 7.26, "highest_NQR_line_MHz": 2.02}, "O4": {"Vzz_1e21_V_per_m2": 13.6, "asymmetry": 0.11, "isotope": "17O", "quadrupole_coupling_size_MHz": 8.43, "highest_NQR_line_MHz": 2.52}, "O5": {"Vzz_1e21_V_per_m2": -12.5, "asymmetry": 0.85, "isotope": "17O", "quadrupole_coupling_size_MHz": 7.74, "highest_NQR_line_MHz": 2.1}, "O6": {"Vzz_1e21_V_per_m2": 13.6, "asymmetry": 0.11, "isotope": "17O", "quadrupole_coupling_size_MHz": 8.41, "highest_NQR_line_MHz": 2.52}, "O7": {"Vzz_1e21_V_per_m2": -12.5, "asymmetry": 0.79, "isotope": "17O", "quadrupole_coupling_size_MHz": 7.72, "highest_NQR_line_MHz": 2.11}, "O8": {"Vzz_1e21_V_per_m2": 13.2, "asymmetry": 0.13, "isotope": "17O", "quadrupole_coupling_size_MHz": 8.17, "highest_NQR_line_MHz": 2.44}, "O9": {"Vzz_1e21_V_per_m2": 13.5, "asymmetry": 0.09, "isotope": "17O", "quadrupole_coupling_size_MHz": 8.33, "highest_NQR_line_MHz": 2.49}, "S": {"Vzz_1e21_V_per_m2": -1.32, "asymmetry": 0.5, "isotope": "33S", "quadrupole_coupling_size_MHz": 2.22, "highest_NQR_line_MHz": 1.16}}}, "ground_state": {"method": "r²SCAN+rVV10", "program": "dft", "energy_above_hull_meV_per_atom": 115, "magnetic_order": "ferromagnetic", "kind_of_order_is_decided_in_this_method": false}, "notes_on_the_results": {"notes": ["By Löwdin's projections, Cu's d orbitals hold 9.24 electrons, and dxy + dx²−y² − (dxz + dyz)/2 − dz² is −0.70, with z along the axis of Vzz. These counts move charge from anions to cations, so they compare only between sites with like neighbours, and to about 0.03 electron. A positive imbalance makes Vzz more positive, but uneven p orbitals, which aren't counted, often outweigh it.", "Where the asymmetry is near 1, Vzz's sign and axis say little.", "The remaining notes are on the crystal's structure and ground state.", "Its volume ends 6% smaller than in the measured structure from which it began. The calculation leaves out thermal and zero-point expansion.", "The magnetic order is undecided, since the lowest states are too close to rank with confidence."]}, "run_times": {"this_property": ["r²SCAN+rVV10 single point with electric field gradients (73 atoms, 72 k-points, spin-polarised): 1.9 min on 16 vCPUs (Intel Xeon).", "r²SCAN+rVV10 single point (73 atoms, 72 k-points, spin-polarised): 2.5 min on 16 vCPUs (Intel Xeon).", "Together these used 70 vCPU-minutes."]}}